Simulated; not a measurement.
{"material": "amorphous Si₆₀H₂₁C₁₉ at 2.053 g/cm³", "family": "covalent amorphous films", "design": {"base": "Si", "second": "C", "second_percent": 19, "third": "H", "third_percent": 21, "fourth": null, "fourth_percent": 0, "packing": 89}, "nominal_atomic_percent": {"C": 19.0, "H": 21.0, "Si": 60.0}, "method": "One cell of this glass, which learned potentials quenched from the melt and DFT then relaxed. One cell's values scatter about the glass's. Springs hindered gas molecules from forming while it was hot, and where there is Si they also hinder any O from bonding to C or H. The density is an input. So fast a quench leaves far more dangling bonds than a real film has, and the composition may really crystallise or unmix. VASP then calculated the cells in r²SCAN+rVV10 at one k-point, without spin. A cell counts as relaxed if no force is over 0.15 eV/Å. A learned potential proposes how the ions follow a strain or a field, and directions in which it slides are pinned. That can leave one cell's modulus a fifth too high. The moduli are Voigt's averages, an upper bound. Neighbours are counted within 0.4 Å of the sum of their covalent radii but not across four-membered rings, and their means are over the atoms other than hydrogen. The mean bond length averages each kind of bond's median, and leaves out bonds to hydrogen. The formation energy is from the elements' crystals and molecules, whose runs had their own cutoff and k-meshes, with no correction. The electrons' responses are plain r²SCAN's. The spectrum is of independent electrons on a finer mesh, with the empty bands raised by HSE06's shift. The index is at 633 nm, from ε∞ in a finite field, with that spectrum's dispersion. A defect's absorption can pull a cell's index below √ε∞.", "check_against_measurements": {"summary": "Against measurements on deposited films, at their measured densities, this method's mean error, and its root-mean-square error in a change, were: Young's modulus 15% high and 31% (9 cases, and 4 with no value); index 31% high and 76% (10 cases, and 7 with no value); dielectric constant κ 4% low and 23% (13 cases, and 1 with no value). Over amorphous materials of all sorts, they were 1% high and 2% for 50 bond lengths, and 1% high and 13% for 53 coordination numbers. The index did no better than predicting no change. No formation energy or thermal conductivity was compared.", "properties": {"Young's modulus": {"bar": "missed, with an error in a change of 31%, against a bar of 22% and 143% for predicting no change", "least_change_taken_as_resolved": "37%"}, "dielectric constant κ": {"bar": "missed, with an error in a change of 23%, against a bar of 15% and 40% for predicting no change", "least_change_taken_as_resolved": "27%"}, "mean bond length": {"bar": "missed, with an error in a change of 2.7% among films, against a bar of 2% and 22% for predicting no change", "least_change_taken_as_resolved": "4%"}, "mean coordination number": {"bar": "missed, with an error in a change of 13% (15% among films), against a bar of 10% and 69% for predicting no change", "least_change_taken_as_resolved": "17%"}}, "failed": {"refractive index": "an error in a change of 76%, against a bar of 3.5% and 18% for predicting no change"}}, "atoms_in_the_cell": {"C": 21, "H": 24, "Si": 68}, "density_g_per_cm3": 2.053, "youngs_modulus_gpa": 101.759, "mean_coordination": 3.933, "mean_bond_length_angstrom": 2.15, "formation_energy_ev_per_atom": 0.182, "pressure_gpa": -3.539, "static_dielectric_constant": 11.231, "refractive_index": 3.155, "bulk_modulus_gpa": 52.646, "shear_modulus_gpa": 43.197, "electronic_dielectric_constant": 8.914, "hse06_gap_between_levels_at_gamma_ev": 0.946, "failures": [], "structure_from_the_learned_potential": {"cubic_cell_side_angstrom": 12.093, "positions_angstrom": {"C": [[8.127, 2.409, 3.306], [7.831, 2.517, 6.508], [7.977, 5.417, 4.932], [10.245, 5.573, 11.321], [4.147, 6.68, 3.319], [5.995, 7.811, 6.078], [6.941, 7.964, 3.162], [8.232, 7.558, 0.577], [6.737, 5.147, 2.005], [5.123, 5.198, 6.049], [6.547, 9.511, 11.026], [5.672, 3.411, 8.601], [8.73, 7.819, 9.644], [8.774, 3.104, 9.425], [7.281, 5.328, 10.853], [5.185, 7.065, 0.346], [8.643, 3.086, 0.393], [9.385, 5.408, 2.349], [7.763, 5.455, 7.848], [4.782, 9.563, 1.697], [5.597, 7.276, 9.297]], "H": [[3.914, 8.729, 7.676], [10.731, 11.548, 7.197], [3.904, 8.857, 10.749], [4.033, 0.179, 3.331], [3.766, 9.101, 4.754], [10.219, 1.66, 5.377], [11.124, 11.542, 11.01], [1.142, 5.043, 8.929], [10.501, 3.413, 3.825], [3.312, 11.965, 11.524], [0.152, 10.606, 1.199], [11.742, 3.62, 6.228], [11.879, 0.31, 5.089], [8.144, 8.472, 7.142], [2.328, 0.183, 7.916], [9.238, 9.795, 11.469], [1.195, 8.143, 0.285], [3.186, 7.179, 5.883], [10.883, 7.396, 1.198], [0.533, 5.737, 6.9], [2.525, 3.909, 10.519], [5.435, 2.016, 3.326], [11.322, 8.251, 6.762], [11.521, 7.471, 9.694]], "Si": [[3.385, 2.229, 5.078], [7.537, 3.407, 4.865], [5.193, 3.785, 4.751], [1.573, 6.75, 0.669], [5.23, 8.215, 10.919], [2.197, 2.307, 1.297], [11.819, 10.552, 2.631], [7.33, 1.847, 11.895], [7.334, 6.507, 9.371], [6.515, 10.139, 9.211], [10.243, 6.704, 9.738], [9.829, 5.907, 5.422], [4.407, 4.492, 7.649], [9.744, 6.504, 0.846], [7.779, 6.173, 3.219], [9.202, 9.751, 5.015], [10.653, 0.847, 10.804], [6.653, 1.153, 3.156], [11.91, 0.694, 3.647], [1.572, 2.438, 3.512], [4.784, 1.865, 9.368], [2.57, 3.203, 7.014], [6.835, 6.208, 0.393], [0.734, 8.741, 3.922], [7.888, 8.945, 1.864], [4.483, 6.811, 5.263], [3.567, 0.384, 0.814], [6.546, 0.322, 8.838], [9.604, 1.075, 2.866], [3.794, 3.956, 0.919], [6.05, 0.367, 1.044], [9.718, 5.439, 7.728], [7.361, 0.6, 6.675], [7.449, 3.575, 8.086], [8.819, 4.255, 11.003], [2.338, 1.521, 8.593], [10.153, 1.964, 0.741], [2.163, 6.743, 3.0], [4.225, 5.971, 9.526], [10.371, 3.184, 8.384], [5.739, 4.375, 10.267], [5.373, 8.472, 7.843], [9.458, 10.629, 2.848], [12.063, 5.151, 11.857], [8.432, 1.299, 9.947], [4.971, 4.935, 2.722], [6.827, 6.019, 6.289], [9.333, 11.065, 6.968], [1.106, 4.167, 10.137], [3.442, 10.555, 2.198], [5.164, 7.85, 2.196], [2.675, 10.054, 4.38], [6.231, 10.181, 0.699], [0.152, 2.138, 9.516], [8.499, 9.229, 8.368], [10.746, 4.86, 3.564], [8.256, 8.701, 11.206], [0.846, 4.507, 6.117], [8.19, 3.891, 1.995], [3.644, 6.054, 11.877], [3.971, 12.054, 4.844], [0.045, 3.175, 0.996], [1.003, 4.786, 3.786], [9.555, 1.895, 6.672], [6.933, 8.936, 4.827], [10.879, 8.121, 5.337], [5.141, 2.651, 11.594], [6.299, 11.514, 4.849]]}}, "structure_relaxed_by_dft": {"cubic_cell_side_angstrom": 12.093, "positions_angstrom": {"C": [[8.124, 2.404, 3.288], [7.808, 2.492, 6.499], [7.982, 5.41, 4.93], [10.236, 5.561, 11.3], [4.142, 6.682, 3.324], [5.997, 7.821, 6.082], [6.953, 7.957, 3.163], [8.241, 7.543, 0.57], [6.734, 5.151, 2.0], [5.112, 5.211, 6.054], [6.579, 9.516, 11.011], [5.654, 3.38, 8.592], [8.747, 7.825, 9.617], [8.753, 3.091, 9.412], [7.263, 5.343, 10.84], [5.181, 7.079, 0.344], [8.616, 3.085, 0.368], [9.397, 5.376, 2.352], [7.744, 5.445, 7.848], [4.797, 9.565, 1.699], [5.591, 7.299, 9.289]], "H": [[3.911, 8.788, 7.643], [10.841, 11.465, 7.154], [3.916, 8.908, 10.744], [4.027, 0.278, 3.323], [3.809, 9.125, 4.78], [10.129, 1.485, 5.357], [10.991, 11.455, 10.955], [1.188, 4.859, 8.91], [10.513, 3.347, 3.97], [3.266, 11.965, 11.521], [0.184, 10.637, 1.196], [11.789, 3.876, 6.408], [11.88, 0.295, 5.114], [8.246, 8.427, 7.087], [2.312, 0.193, 7.808], [9.268, 9.772, 11.485], [1.184, 8.146, 0.252], [3.166, 7.223, 5.881], [10.888, 7.379, 1.212], [0.802, 5.926, 7.056], [2.502, 3.781, 10.569], [5.43, 2.021, 3.336], [11.343, 8.264, 6.735], [11.541, 7.413, 9.632]], "Si": [[3.4, 2.25, 5.136], [7.545, 3.409, 4.857], [5.203, 3.792, 4.759], [1.55, 6.744, 0.628], [5.236, 8.24, 10.917], [2.12, 2.343, 1.323], [11.845, 10.594, 2.628], [7.278, 1.848, 11.906], [7.324, 6.519, 9.359], [6.538, 10.133, 9.182], [10.248, 6.678, 9.712], [9.861, 5.87, 5.382], [4.415, 4.507, 7.667], [9.75, 6.48, 0.841], [7.784, 6.161, 3.217], [9.202, 9.75, 5.007], [10.575, 0.779, 10.773], [6.639, 1.152, 3.141], [11.919, 0.737, 3.683], [1.609, 2.49, 3.563], [4.752, 1.857, 9.385], [2.574, 3.241, 7.061], [6.829, 6.218, 0.385], [0.752, 8.745, 3.905], [7.914, 8.934, 1.864], [4.467, 6.826, 5.274], [3.535, 0.42, 0.802], [6.509, 0.312, 8.842], [9.627, 1.102, 2.822], [3.762, 3.963, 0.928], [6.036, 0.346, 1.047], [9.703, 5.407, 7.697], [7.256, 0.627, 6.655], [7.426, 3.558, 8.079], [8.801, 4.257, 10.984], [2.303, 1.489, 8.557], [10.173, 1.999, 0.679], [2.155, 6.742, 2.976], [4.194, 6.01, 9.515], [10.348, 3.145, 8.35], [5.704, 4.408, 10.24], [5.362, 8.498, 7.834], [9.468, 10.655, 2.842], [12.043, 5.089, 11.849], [8.375, 1.296, 9.954], [4.955, 4.931, 2.718], [6.827, 6.021, 6.285], [9.412, 11.06, 6.956], [1.089, 4.066, 10.168], [3.454, 10.573, 2.166], [5.166, 7.851, 2.199], [2.71, 10.056, 4.365], [6.257, 10.18, 0.694], [0.1, 2.067, 9.512], [8.519, 9.217, 8.321], [10.799, 4.741, 3.511], [8.276, 8.688, 11.197], [0.944, 4.683, 6.241], [8.18, 3.887, 1.973], [3.637, 6.051, 11.876], [3.97, 12.076, 4.822], [12.0, 3.31, 1.261], [1.017, 4.821, 3.902], [9.522, 1.792, 6.667], [6.938, 8.939, 4.819], [10.882, 8.105, 5.315], [5.132, 2.713, 11.596], [6.302, 11.501, 4.81]]}}, "run_times": ["melt and quenches on learned NEPs in LAMMPS, and an anneal on PET-MAD-S 1.6, 6 runs (113 to 115 atoms): 4,752 to 6,613 s each on 4 vCPUs (AMD EPYC).", "r²SCAN+rVV10 relaxation in VASP, 5 runs (113 to 115 atoms): 471 to 776 s each on 16 vCPUs (AMD EPYC).", "r²SCAN response to a field in VASP, 3 runs (113 to 115 atoms): 1,076 to 2,312 s each on 16 vCPUs (AMD EPYC, Intel Xeon).", "r²SCAN+rVV10 force constants in VASP, 3 runs (113 to 115 atoms): 505 to 1,008 s each on 16 vCPUs (AMD EPYC, Intel Xeon).", "r²SCAN+rVV10 elastic constants in VASP, 5 runs (113 to 115 atoms): 740 to 1,545 s each on 16 vCPUs (AMD EPYC, Intel Xeon).", "HSE06 levels in VASP, 3 runs (113 to 115 atoms): 90 to 125 s each on 16 vCPUs (AMD EPYC).", "r²SCAN optical spectrum in VASP, 3 runs (113 to 115 atoms): 637 to 897 s each on 16 vCPUs (AMD EPYC)."]}